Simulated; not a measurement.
{"fragment": "CHOH", "formula": "CH2O", "covered_by": "CH2CHCHCH2*, 2 in the cell, or 1.8 a nm²", "face": "Mo(110)", "about": "Part of a network of reactions for the thermal atomic layer deposition of Mo on itself. The slab was cut from the crystal at rev-vdW-DF2's lattice (a = 3.149 Å), and is 6.7 Å thick, with its lowest 50% of atoms held. In rev-vdW-DF2's tests of this slab with Cl, CO and an adatom, a finer k-mesh than the energies' moved an energy of adsorption by up to 0.03 eV (1.5%), a wider cell (where the site was the same) by 0.02 eV (0.8%), and more held layers by 0.02 eV (0.9%), where the percentages are of those energies' mean size. ", "method": "Plane-wave PAW DFT in our DFT code. rev-vdW-DF2 made the structures and vibrations, from starts that learned potentials proposed, and r²SCAN+rVV10, optB88-vdW and RPBE are single points on those structures. optB88-vdW is close kin to rev-vdW-DF2, so their agreement shows little. RPBE has no dispersion, so it binds large fragments too weakly, to the slab and to each other. A star marks what is adsorbed. Energies are electronic, with no zero-point energy unless they say so. PET-MAD ran with D3 dispersion. The slab is Mo64, with its lowest 32 atoms held, in a cell of 1.12 nm² by 22.5 Å, with a dipole correction. Its k-mesh is 2×2 shifted for structures and 3×3 for energies, which are extrapolated from a Gaussian smearing of 0.2 eV. Each energy had a search for lower electronic states. rev-vdW-DF2's also tested for a magnet, and the other methods have spin only where it found one. In a bond or a structure the slab's atoms are marked (s) and the layer's (l), and z is from the slab's highest atom under the layer alone. Atoms count as bonded within 1.22 times the sum of their covalent radii plus 0.1 Å, and hollows of different stacking aren't told apart. Wavenumbers are with the slab held still, so by the reduced mass the stretch of a bond to one of its atoms is too low, by up to about half where that atom is much the lighter. The layer is held still too, so the stretch of a heavy atom's bond to one of its light atoms can be several times too low. The layer's copies are spectators, and whatever the equation names is added to them. Every structure has that same count, which stay whole on the slab but are arranged anew, and its energy is taken against the layer alone, as its own search arranged it, which needn't be the lowest way. What is added can squeeze the spectators into the rest of a small cell, which can cost more than on a wide face at this coverage. Only a metal atom that is added, bare or in a complex, may bond to spectators, and not if one of its ligands is their like. Any other bond to one counts as another species, and so as another step. Whether such a layer would form, or last at a process's temperature, isn't tested here.", "the_layer_alone_in_rev-vdW-DF2": {"copies_by_their_bonds": {"C to 2 Mo (×4); H to 1 Mo": 1, "C to 1 Mo; C to 2 Mo (×2); C to 3 Mo; H to 1 Mo (×2)": 1}}, "known_errors": ["Against 9 binding energies of H, O and small molecules on Ru, Rh and Ir, derived from measurements, the mean absolute error was 0.33 eV (29% of the mean size) in rev-vdW-DF2, 0.49 (43%) in r²SCAN+rVV10, 0.33 (29%) in optB88-vdW and 0.29 (25%) in RPBE. In rev-vdW-DF2, all of them were too strong. RPBE's error is mostly that of NH₃ and two alkanes, which it binds too weakly or not at all. In rev-vdW-DF2, 7 differences between them of over 0.2 eV (0.61 on average) were 25% off, and 100% had the right sign. So rev-vdW-DF2 missed our pass mark (0.2 eV and 25%, with differences under 50% off and 85% right in sign). Trends between faces are barely tested. No measured case had a halogen, a precursor or a large ligand, or was on Mo or a compound.", "That check is of clean faces. Among spectators only two values were checked, water's binding among O on Ru and CO's barrier to burning among O on Rh (with 0.44 of a layer, against the measured 0.5), and the mean absolute error was 0.18 eV (20% of the mean size) in rev-vdW-DF2, 0.33 (37%) in r²SCAN+rVV10, 0.18 (21%) in optB88-vdW and 0.27 (30%) in RPBE. These are too few for a pass.", "A lower arrangement may exist. A fragment that is no step's reactant has seldom had such a start.", "Of 161 random states and tops on covered faces, a search twice as long from another seed found one lower by over 0.1 eV for 29 (18%), by 1.12 eV at most, and only a higher one for 25. It found one for 1 of the 2 that had none.", "In 14 random cases with no spin in the narrower cells, VASP's r²SCAN+rVV10 gave the saddles' heights over their two ends within 0.008 eV of this program's on average (1.0% of their mean size), and 0.04 eV at worst."], "search": "The learned potential PET-MAD relaxed 72 starts, and then 32 changes to the lowest. Some were set aside, as it broke up (1 start). Another learned potential relaxed the lowest again. DFT relaxed 5 of the proposed structures.", "reaction": "CH4(g) + H2O(g) → CHOH* + 2 H2(g)", "its_energy_eV": {"covered": {"rev-vdW-DF2": 1.05, "r²SCAN+rVV10": 1.1, "optB88-vdW": 1.09, "RPBE": 1.77, "range": "0.72 eV, 57% of their mean size (0.05 eV without RPBE)", "signs": "agree"}, "clean": {"rev-vdW-DF2": 0.97, "r²SCAN+rVV10": 1.02, "optB88-vdW": 0.99, "RPBE": 1.75}}, "rise_from_the_clean_face_eV": {"rev-vdW-DF2": 0.09, "r²SCAN+rVV10": 0.08, "optB88-vdW": 0.1, "RPBE": 0.02, "range": "0.08 eV, of values near zero (0.02 eV without RPBE)", "signs": "too near zero to tell"}, "in_rev-vdW-DF2": {"bonded": "C to 3 Mo; H to 1 Mo", "bonded_on_the_clean_face": "C to 3 Mo; H to 1 Mo; O to 1 Mo", "bonds_to_the_slab_Å": {"C1–Mo(s)": [2.17, 2.23, 2.35], "H2–Mo(s)": [1.92]}, "own_bonds_Å": {"C1–H2": 1.19, "C1–O3": 1.41, "O3–H4": 0.98}, "bader_charge_e": -0.76, "bader_charges_e": {"C1": -0.19, "H2": -0.07, "O3": -1.04, "H4": 0.54}, "work_function_eV": {"the_layer_alone": 3.87, "with_it": 3.96}, "wavenumbers_cm-1": "79 130 230 298 346 396 557 986 1189 1575 2042 3556", "to_the_nearest_spectators_Å": ["H4–H(l) 2.63", "C1–H(l) 4.25"], "structure_Å": "C1 0.00 0.00 1.40; H2 1.10 0.36 1.65; O3 -0.52 -0.02 2.70; H4 -1.29 -0.63 2.67; Mo(s) -0.53 -1.49 -0.09; Mo(s) -1.45 1.09 -0.09; Mo(s) 1.21 1.11 -0.12; H(l) -3.83 -1.10 2.19; H(l) 1.82 -3.63 2.65"}, "doubts": ["Some of these results are doubtful; see the notes after them."], "notes_on_the_results": {"doubts": ["In rev-vdW-DF2 1 of 5 starts of CHOH* on the clean face didn't stay as they were. The lowest of those became COH* + H*, 0.67 eV below the given state, which may be short-lived."]}, "run_times": ["a search for a fragment's layers with the learned potential PET-MAD (114 atoms): 840 s on 16 vCPUs (AMD EPYC).", "anneals by molecular dynamics, and relaxations with a learned potential, and not DFT (84 atoms): 120 s on one shared H100.", "relaxations with a learned potential, and not DFT, 2 runs (84 to 88 atoms): 1 to 2 s each on one shared H100.", "rev-vdW-DF2 relaxation of a slab in our DFT code, 9 runs (84 to 88 atoms): 75 to 209 s each on 16 vCPUs (AMD EPYC, Intel Xeon).", "rev-vdW-DF2 single point on a slab in our DFT code, with a search for lower electronic states, 5 runs (84 to 88 atoms): 33 to 962 s each on 16 vCPUs (AMD EPYC, Intel Xeon).", "a search for a fragment's poses with the learned potential PET-MAD (68 atoms): 107 s on 16 vCPUs (AMD EPYC).", "a search for a fragment's poses among spectators with the learned potential PET-MAD (88 atoms): 223 s on 16 vCPUs (Intel Xeon).", "r²SCAN+rVV10 single point on a slab in our DFT code, with a search for lower electronic states, 2 runs (84 to 88 atoms): 206 to 214 s each on 16 vCPUs (AMD EPYC, Intel Xeon).", "optB88-vdW single point on a slab in our DFT code, with a search for lower electronic states, 2 runs (84 to 88 atoms): 56 to 70 s each on 16 vCPUs (AMD EPYC).", "RPBE single point on a slab in our DFT code, with a search for lower electronic states, 2 runs (84 to 88 atoms): 43 to 57 s each on 16 vCPUs (AMD EPYC).", "rev-vdW-DF2 force constants of an adsorbate by finite differences in our DFT code (88 atoms): 344 s on 16 vCPUs (AMD EPYC)."]}